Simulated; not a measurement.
{"case": "Se in place of As at the interface of In₀.₅Al₀.₅As on In₀.₅Ga₀.₅As(001)", "method": "The results below are calculated by density functional theory, and not measured. Each follows the name of its functional. The learned potential PET-MAD relaxed 72 starting structures. From its lowest and displacements of the best, r²SCAN in our DFT code (PAW, 500 eV, Gaussian smearing of 0.1 eV) relaxed 18 to 0.02 eV/Å on a shifted 3×3 k-mesh, and gave the listed sites' values on 7×7. The cell keeps the clean superlattice's size. HSE06, also in our DFT code, ran on the whole cell at r²SCAN's structures. Its value is its difference from r²SCAN on 2×2, added to r²SCAN's. Taking that on 2×2 with another shift instead moves the energies and shifts that are given by up to 0.01 eV. Band edges are the bulk crystal's in the same functional, placed in the cell by the potential at its atoms. For the lower density, only each region's lowest site, and any undistorted rival of a distorted one, were relaxed again by r²SCAN in a wider cell, with spin where they had it and values on 4×4. The meshes leave a change of under about 0.03 eV between the densities unresolved. A site has spin only where a moment is given. Nothing has spin–orbit coupling.", "check_against_measurements": "Eight partition energies, of B, P and As between Si or Ge and SiGe and of Be and Zn at junctions on GaAs and InP, were compared with values worked out from measured concentrations, after scaling to the measured alloy where that differed. r²SCAN had the preferred side right in all eight and missed them by 0.05 eV (root mean square), and HSE06 by 0.07 eV, against 0.12 eV for guessing no preference. Arsenic was tested only against Ge, and the values on Si are means over two ordered alloys, of which that with 25% Ge gave P no preference. No measurement tested the segregation energies to the interface itself, the shifts, the offsets, any interstitial, any other dopant or host, or any other sort of junction.", "numerical_checks": "In 13 cases at such junctions, r²SCAN single points in VASP came within 0.02 eV of our DFT code's for one segregation energy each and any shift, and a finer k-mesh moved those by up to 0.02 eV. A longer search found no lower site for that energy. In eight more, with Li, Na, Cu, Br, Tl, Pb, Sc and Cd, r²SCAN in VASP came within 0.03 eV.", "limits": "This is one ordered interface at 0 K, with one dopant atom in each cell. It has no steps, dislocations, vacancies, clusters or second phases, which can dominate a real sample, and nothing tests whether so much of the dopant would dissolve.", "interface": "Calculated figures here are r²SCAN's, unless another method is named. The cell is a coherent (001) superlattice of 29 Å of In₀.₅Ga₀.₅As and 29 Å of In₀.₅Al₀.₅As, in the zinc-blende structure, at r²SCAN's lattice constant of In₀.₅Ga₀.₅As (a = 5.890 Å). The In₀.₅Al₀.₅As is stretched by 0.1% in the plane. The In₀.₅Ga₀.₅As is an ordered stand-in for the random alloy, in which every As has two In and two Ga neighbours. Its cations have the CuAu order, along an axis in the interface's plane. The In₀.₅Al₀.₅As is an ordered stand-in for the random alloy, in which every As has two In and two Al neighbours. Its cations have the CuAu order, along an axis in the interface's plane. The two crystals share a plane of As at each interface, which is counted with the crystal below it. The atoms and the period were relaxed in r²SCAN from the ideal lattice's sites. No intermixed or stepped interface was tried, and there are no dislocations.", "definitions": "The segregation energy is that of the cell with Se on the lowest site found at the interface, less that with it on the lowest found in one side's interior, both in place of As. It is negative where the dopant prefers the interface, which reaches from about 3.7 Å under the boundary to 3.7 Å over it. The boundary is the height at which In₀.₅Ga₀.₅As, below, meets In₀.₅Al₀.₅As. The energies in sites count from that lowest site at the interface. Every cell is neutral and has one dopant, so in an interior too the dopants form a sheet. Its carriers can pass to the other side, 1 to 2 nm away, so that reference isn't a bulk crystal's at a set Fermi level. The shift is the rise that the dopant gives to the bands of In₀.₅Al₀.₅As against those of In₀.₅Ga₀.₅As, from the electrostatic potential at each side's deep atoms, followed along its slope to the boundary. Only one of the cell's two interfaces is doped. An offset is the edge of In₀.₅Al₀.₅As less that of In₀.₅Ga₀.₅As. It wasn't tried in place of In, Ga or Al or as an interstitial, where it may lie lower.", "dopant_density_in_1e14_per_cm2": 1.44, "segregation_energy_eV": {"from the interior of In₀.₅Ga₀.₅As": {"r2SCAN": 0.07, "HSE06": 0.06}, "from the interior of In₀.₅Al₀.₅As": {"r2SCAN": -0.14, "HSE06": -0.11}}, "band_offset_shift_eV": {"r2SCAN": null, "HSE06": null}, "lowest_site_at_the_interface": {"relaxed_in": "r2SCAN", "place": "the third atomic layer of In₀.₅Ga₀.₅As", "sort": "in place of As", "height_over_the_boundary_A": -2.9, "neighbours": "2 Ga at 2.59 to 2.61 Å and 2 In at 2.70 to 2.71 Å", "replaces_atom": 69}, "partition_energy_eV": {"inside In₀.₅Al₀.₅As less inside In₀.₅Ga₀.₅As": {"r2SCAN": 0.2, "HSE06": 0.17}}, "band_offsets_eV": {"r2SCAN": {"clean": {"valence": -0.21, "conduction": 0.67}}, "HSE06": {"clean": {"valence": -0.21, "conduction": 0.61}}}, "at_a_lower_density_in_r2SCAN": {"dopant_density_in_1e14_per_cm2": 0.72, "segregation_energy_eV": {"from the interior of In₀.₅Ga₀.₅As": 0.07, "from the interior of In₀.₅Al₀.₅As": -0.13}, "band_offset_shift_eV": null, "neighbours_at_the_interface": "2 Ga at 2.60 to 2.61 Å and 2 In at 2.71 to 2.72 Å"}, "sites": [{"relaxed_in": "r2SCAN", "place": "the interior of In₀.₅Ga₀.₅As", "sort": "in place of As", "height_over_the_boundary_A": -14.7, "neighbours": "2 Ga at 2.60 Å and 2 In at 2.71 Å", "replaces_atom": 37, "counts_as_the_interface": false, "energy_eV": {"r2SCAN": -0.07, "HSE06": -0.06}}, {"relaxed_in": "r2SCAN", "place": "the seventh atomic layer of In₀.₅Ga₀.₅As", "sort": "in place of As", "height_over_the_boundary_A": -8.8, "neighbours": "2 Ga at 2.60 Å and 2 In at 2.71 Å", "replaces_atom": 53, "counts_as_the_interface": false, "energy_eV": {"r2SCAN": -0.05}}, {"relaxed_in": "r2SCAN", "place": "the third atomic layer of In₀.₅Ga₀.₅As", "sort": "in place of As", "height_over_the_boundary_A": -2.9, "neighbours": "2 Ga at 2.59 to 2.61 Å and 2 In at 2.70 to 2.71 Å", "replaces_atom": 69, "counts_as_the_interface": true, "energy_eV": {"r2SCAN": 0.0, "HSE06": 0.0}, "band_offset_shift_eV": {"r2SCAN": null, "HSE06": null}}, {"relaxed_in": "r2SCAN", "place": "the first atomic layer of In₀.₅Ga₀.₅As", "sort": "in place of As", "height_over_the_boundary_A": 0.1, "neighbours": "1 Al at 2.50 Å, 1 Ga at 2.66 Å and 2 In at 2.72 Å", "replaces_atom": 77, "counts_as_the_interface": true, "energy_eV": {"r2SCAN": 0.02, "HSE06": 0.02}, "band_offset_shift_eV": {"r2SCAN": null, "HSE06": null}}, {"relaxed_in": "r2SCAN", "place": "the second atomic layer of In₀.₅Al₀.₅As", "sort": "in place of As", "height_over_the_boundary_A": 3.0, "neighbours": "2 Al at 2.53 to 2.55 Å and 2 In at 2.75 to 2.76 Å", "replaces_atom": 85, "counts_as_the_interface": true, "energy_eV": {"r2SCAN": 0.08}, "band_offset_shift_eV": {"r2SCAN": null}}, {"relaxed_in": "r2SCAN", "place": "the interior of In₀.₅Al₀.₅As", "sort": "in place of As", "height_over_the_boundary_A": 14.7, "neighbours": "2 Al at 2.54 Å and 2 In at 2.76 Å", "replaces_atom": 117, "counts_as_the_interface": false, "energy_eV": {"r2SCAN": 0.14, "HSE06": 0.11}}], "change_in_an_electrons_potential_energy": {"about": "In r²SCAN, with the dopant on that lowest site: the median over the other atoms in slices of 4 Å, against the deep atoms of In₀.₅Ga₀.₅As.", "height_over_the_boundary_A": [-26, -22, -18, -14, -10, -6, -2, 1, 6, 10, 14, 18, 22, 26, 29], "eV": [0.05, 0.06, 0.04, 0.0, -0.08, -0.28, -0.39, -0.32, -0.22, -0.16, -0.12, -0.08, -0.03, 0.01, 0.03]}, "why_null": ["For r²SCAN's shift, HSE06's shift, the lower density's shift and a shift in sites: the doped cell has a partly filled band or bent bands, so that the shift depends on where it's read."], "structures": {"about": "Cartesian positions in Å, both relaxed in r²SCAN. The doped one has the lowest site at the interface, and began from PET-MAD's relaxed structure. Atoms count from 1.", "cell": [[8.3297, 0.0, 0.0], [0.0, 8.3297, 0.0], [0.0, 0.0, 58.8056]], "boundary_z": 28.64, "clean": ["In -0.001 0.000 0.704", "In 4.164 4.165 0.704", "Ga 4.164 0.000 0.711", "Ga -0.001 4.165 0.711", "As 2.163 -0.084 2.178", "As 6.328 4.081 2.178", "As 6.165 0.085 2.178", "As 2.000 4.249 2.178", "In 2.082 2.082 3.646", "In 6.247 6.247 3.646", "Ga 2.082 6.247 3.648", "Ga 6.247 2.082 3.648", "As 4.247 1.999 5.118", "As 0.082 6.164 5.118", "As 4.082 6.330 5.118", "As -0.083 2.166 5.118", "In -0.001 0.000 6.588", "In 4.164 4.165 6.588", "Ga 4.164 0.000 6.588", "Ga -0.001 4.165 6.588", "As 2.165 -0.083 8.059", "As 6.330 4.082 8.059", "As 6.164 0.083 8.059", "As 1.999 4.248 8.059", "In 2.082 2.082 9.529", "In 6.247 6.247 9.529", "Ga 2.082 6.247 9.529", "Ga 6.247 2.082 9.529", "As 4.247 1.999 11.000", "As 0.082 6.164 11.000", "As 4.081 6.330 11.000", "As -0.084 2.165 11.000", "In 0.000 0.000 12.470", "In 4.164 4.165 12.470", "Ga 4.164 0.000 12.470", "Ga -0.001 4.165 12.470", "As 2.165 -0.083 13.941", "As 6.330 4.082 13.941", "As 6.164 0.083 13.941", "As 1.999 4.248 13.941", "In 2.082 2.082 15.411", "In 6.247 6.247 15.411", "Ga 2.082 6.247 15.411", "Ga 6.247 2.082 15.411", "As 4.247 1.999 16.882", "As 0.082 6.164 16.882", "As 4.081 6.330 16.882", "As -0.084 2.165 16.882", "In -0.001 0.000 18.353", "In 4.164 4.165 18.353", "Ga 4.164 0.000 18.352", "Ga -0.001 4.165 18.352", "As 2.165 -0.083 19.823", "As 6.330 4.082 19.823", "As 6.164 0.083 19.823", "As 1.999 4.248 19.823", "In 2.082 2.083 21.294", "In 6.247 6.247 21.294", "Ga 2.082 6.247 21.293", "Ga 6.247 2.082 21.293", "As 4.248 2.000 22.764", "As 0.083 6.165 22.764", "As 4.081 6.330 22.764", "As -0.084 2.165 22.764", "In -0.001 0.000 24.235", "In 4.164 4.165 24.235", "Ga 4.164 0.000 24.233", "Ga -0.001 4.165 24.233", "As 2.166 -0.081 25.704", "As 6.331 4.083 25.704", "As 6.162 0.082 25.704", "As 1.997 4.246 25.704", "In 2.082 2.083 27.178", "In 6.247 6.247 27.178", "Ga 2.082 6.247 27.171", "Ga 6.247 2.082 27.170", "As 4.251 1.997 28.646", "As 0.086 6.162 28.646", "As 4.077 6.333 28.646", "As -0.088 2.168 28.646", "In -0.001 0.000 30.116", "In 4.164 4.165 30.116", "Al 4.164 0.000 30.113", "Al -0.001 4.165 30.113", "As 2.172 -0.088 31.584", "As 6.337 4.077 31.584", "As 6.156 0.088 31.584", "As 1.992 4.253 31.585", "In 2.082 2.082 33.056", "In 6.247 6.247 33.056", "Al 2.082 6.247 33.054", "Al 6.247 2.082 33.054", "As 4.254 1.994 34.525", "As 0.089 6.158 34.525", "As 4.074 6.337 34.525", "As -0.091 2.172 34.525", "In -0.001 0.000 35.995", "In 4.164 4.165 35.995", "Al 4.164 0.000 35.994", "Al -0.001 4.165 35.994", "As 2.171 -0.089 37.464", "As 6.336 4.076 37.464", "As 6.157 0.089 37.465", "As 1.992 4.254 37.465", "In 2.082 2.083 38.934", "In 6.247 6.247 38.934", "Al 2.082 6.248 38.934", "Al 6.247 2.083 38.934", "As 4.254 1.994 40.404", "As 0.089 6.158 40.404", "As 4.075 6.337 40.404", "As -0.090 2.172 40.404", "In -0.001 0.000 41.874", "In 4.164 4.165 41.874", "Al 4.164 0.000 41.874", "Al -0.001 4.165 41.874", "As 2.171 -0.089 43.344", "As 6.336 4.076 43.344", "As 6.157 0.090 43.344", "As 1.993 4.254 43.344", "In 2.082 2.083 44.813", "In 6.247 6.248 44.813", "Al 2.082 6.248 44.814", "Al 6.247 2.083 44.814", "As 4.253 1.993 46.283", "As 0.089 6.158 46.283", "As 4.075 6.337 46.283", "As -0.090 2.172 46.283", "In -0.001 0.000 47.753", "In 4.164 4.165 47.753", "Al 4.164 0.000 47.753", "Al -0.001 4.165 47.753", "As 2.171 -0.089 49.223", "As 6.336 4.076 49.223", "As 6.158 0.090 49.223", "As 1.993 4.255 49.223", "In 2.082 2.083 50.692", "In 6.247 6.248 50.692", "Al 2.082 6.248 50.693", "Al 6.247 2.083 50.693", "As 4.253 1.993 52.163", "As 0.088 6.158 52.163", "As 4.075 6.337 52.163", "As -0.090 2.172 52.163", "In -0.001 0.000 53.631", "In 4.164 4.165 53.631", "Al 4.164 0.000 53.634", "Al -0.001 4.165 53.634", "As 2.170 -0.090 55.103", "As 6.334 4.075 55.103", "As 6.159 0.090 55.103", "As 1.994 4.255 55.103", "In 2.082 2.083 56.571", "In 6.247 6.248 56.571", "Al 2.082 6.248 56.575", "Al 6.247 2.083 56.575", "As 4.250 1.996 58.042", "As 0.085 6.160 58.042", "As 4.079 6.334 58.042", "As -0.086 2.170 58.042"], "doped": ["In 0.005 0.013 0.694", "In 4.170 4.178 0.694", "Ga 4.170 0.014 0.700", "Ga 0.005 4.179 0.701", "As 2.170 -0.067 2.163", "As 6.335 4.098 2.164", "As 6.171 0.101 2.164", "As 2.007 4.266 2.164", "In 2.092 2.100 3.631", "In 6.256 6.265 3.631", "Ga 2.091 6.266 3.632", "Ga 6.256 2.100 3.633", "As 4.258 2.020 5.099", "As 0.094 6.186 5.098", "As 4.091 6.352 5.099", "As -0.073 2.187 5.099", "In 0.013 0.022 6.568", "In 4.177 4.187 6.568", "Ga 4.178 0.022 6.568", "Ga 0.014 4.188 6.566", "As 2.179 -0.058 8.036", "As 6.346 4.109 8.032", "As 6.178 0.108 8.035", "As 2.012 4.273 8.035", "In 2.099 2.109 9.504", "In 6.265 6.273 9.504", "Ga 2.098 6.273 9.504", "Ga 6.266 2.112 9.499", "As 4.269 2.032 10.966", "As 0.101 6.193 10.974", "As 4.100 6.359 10.971", "As -0.067 2.195 10.971", "In 0.020 0.031 12.441", "In 4.185 4.194 12.441", "Ga 4.189 0.034 12.432", "Ga 0.019 4.194 12.442", "As 2.195 -0.041 13.898", "As 6.350 4.113 13.913", "As 6.183 0.115 13.909", "As 2.020 4.280 13.911", "In 2.108 2.114 15.380", "In 6.270 6.281 15.380", "Ga 2.112 6.292 15.362", "Ga 6.268 2.113 15.380", "As 4.271 2.035 16.858", "As 0.120 6.212 16.831", "As 4.101 6.366 16.847", "As -0.059 2.199 16.848", "In 0.017 0.034 18.317", "In 4.194 4.207 18.324", "Ga 4.189 0.031 18.319", "Ga 0.034 4.217 18.292", "As 2.184 -0.052 19.794", "As 6.379 4.145 19.768", "As 6.185 0.117 19.800", "As 2.020 4.281 19.791", "In 2.107 2.114 21.258", "In 6.270 6.284 21.269", "Ga 2.104 6.278 21.259", "Ga 6.278 2.146 21.228", "As 4.287 2.064 22.712", "As 0.108 6.182 22.761", "As 4.096 6.355 22.747", "As -0.063 2.203 22.737", "In -0.060 0.036 24.182", "In 4.171 4.193 24.224", "Ga 4.236 0.063 24.145", "Ga -0.010 4.178 24.229", "Se 2.167 -0.098 25.722", "As 6.325 4.084 25.708", "As 6.158 0.085 25.721", "As 1.991 4.246 25.695", "In 2.045 2.140 27.231", "In 6.210 6.235 27.188", "Ga 2.013 6.165 27.271", "Ga 6.228 2.088 27.178", "As 4.228 1.967 28.657", "As 0.007 6.116 28.714", "As 4.051 6.313 28.674", "As -0.127 2.140 28.681", "In -0.032 -0.031 30.161", "In 4.134 4.138 30.147", "Al 4.135 -0.025 30.145", "Al -0.056 4.125 30.175", "As 2.145 -0.111 31.615", "As 6.288 4.030 31.640", "As 6.122 0.065 31.620", "As 1.959 4.227 31.611", "In 2.052 2.060 33.091", "In 6.213 6.218 33.088", "Al 2.053 6.221 33.084", "Al 6.207 2.046 33.109", "As 4.215 1.963 34.569", "As 0.060 6.136 34.550", "As 4.043 6.313 34.556", "As -0.118 2.145 34.559", "In -0.025 -0.026 36.029", "In 4.136 4.142 36.028", "Al 4.132 -0.029 36.033", "Al -0.027 4.143 36.023", "As 2.143 -0.114 37.500", "As 6.311 4.057 37.490", "As 6.131 0.067 37.492", "As 1.965 4.235 37.492", "In 2.058 2.063 38.962", "In 6.224 6.227 38.962", "Al 2.057 6.225 38.966", "Al 6.223 2.063 38.959", "As 4.232 1.978 40.426", "As 0.065 6.141 40.430", "As 4.053 6.319 40.428", "As -0.114 2.156 40.427", "In -0.020 -0.014 41.897", "In 4.146 4.149 41.897", "Al 4.145 -0.014 41.894", "Al -0.021 4.149 41.897", "As 2.153 -0.099 43.361", "As 6.318 4.064 43.363", "As 6.138 0.078 43.362", "As 1.974 4.242 43.362", "In 2.067 2.072 44.831", "In 6.232 6.237 44.831", "Al 2.067 6.238 44.829", "Al 6.231 2.072 44.831", "As 4.239 1.987 46.296", "As 0.075 6.152 46.295", "As 4.060 6.330 46.296", "As -0.104 2.165 46.296", "In -0.011 -0.006 47.765", "In 4.154 4.160 47.765", "Al 4.153 -0.005 47.764", "Al -0.011 4.160 47.764", "As 2.161 -0.091 49.230", "As 6.326 4.075 49.230", "As 6.147 0.088 49.230", "As 1.982 4.253 49.230", "In 2.075 2.082 50.699", "In 6.240 6.247 50.699", "Al 2.075 6.247 50.698", "Al 6.240 2.082 50.698", "As 4.248 1.996 52.164", "As 0.083 6.161 52.164", "As 4.069 6.340 52.164", "As -0.096 2.175 52.164", "In -0.003 0.004 53.632", "In 4.162 4.169 53.632", "Al 4.162 0.004 53.634", "Al -0.003 4.169 53.634", "As 2.168 -0.082 55.099", "As 6.333 4.083 55.099", "As 6.157 0.098 55.099", "As 1.992 4.263 55.099", "In 2.084 2.091 56.567", "In 6.248 6.256 56.567", "Al 2.084 6.256 56.569", "Al 6.248 2.091 56.569", "As 4.253 2.008 58.033", "As 0.088 6.173 58.033", "As 4.081 6.347 58.033", "As -0.084 2.182 58.033"]}, "run_times": ["r²SCAN relaxation in our DFT code, 19 runs (160 atoms): 295 to 817 s each on 16 vCPUs (AMD EPYC).", "search of the dopant's sites with the learned potential PET-MAD (160 atoms): 106 s on 16 vCPUs (Intel Xeon).", "r²SCAN single point in our DFT code, 13 runs (160 atoms): 283 to 512 s each on 32 vCPUs (AMD EPYC).", "HSE06 single point in our DFT code, 10 runs (160 atoms): 187 to 323 s each on 32 vCPUs (AMD EPYC).", "r²SCAN single point in our DFT code, 10 runs (160 atoms): 102 to 266 s each on 16 vCPUs (AMD EPYC, Intel Xeon).", "r²SCAN relaxation in our DFT code, 4 runs (320 atoms): 137 to 403 s each on 32 vCPUs (AMD EPYC).", "r²SCAN single point in our DFT code, 4 runs (320 atoms): 244 to 1,280 s each on 60 vCPUs (Intel Xeon).", "r²SCAN band edges of a bulk crystal in our DFT code, 4 runs (8 atoms): 7 to 19 s each on 16 vCPUs (AMD EPYC).", "HSE06 band edges of a bulk crystal in our DFT code, 2 runs (8 atoms): 29 to 33 s each on 16 vCPUs (AMD EPYC)."]}